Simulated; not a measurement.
{"formula": "Cd2ZnSnF8", "space_group": "Cmmm", "property": "refractive index and optical absorption", "method": {"name": "r²SCAN by independent particles, moved to HSE06's gap, without excitons, local fields, phonons or spin–orbit coupling", "program": "dft", "known_error": "In our tests on 54 crystals with direct gaps over 1.2 eV, it missed the refractive index measured below the gap by 3% on average, while Abbe numbers were about a quarter too high, and absorption near the edge was often only half the measured."}, "notes": ["The onsets share the error of HSE06's gap. In our tests on 31 oxides and halides of Zn, Cd, Ga, In, Ge, Sn or Sb, HSE06's gap was nearly always narrower than the measured one, by 0.55 eV on average.", "Coordinates of k are in the reciprocal axes of the conventional cell.", "The remaining notes are on the crystal's structure and ground state.", "The gap of a halide in r²SCAN is typically 25 to 35% too narrow, by our tests."], "values": {"refractive_index_at_long_wavelengths": 1.68, "electronic_permittivity": 2.82, "refractive_index_at_589_nm": 1.72, "refractive_index_at_589_nm_by_polarisation": {"along a": 1.72, "along b": 1.72, "along c": 1.73}, "birefringence_at_long_wavelengths": 0.021, "birefringence_at_589_nm": 0.012, "abbe_number": 20, "onset_of_direct_absorption_at_1_per_μm_eV": 4.07, "onset_above_band_gap_eV": 0.22, "onset_of_direct_absorption_at_10_per_μm_eV": 4.17, "direct_absorption_at_589_nm_per_μm": 0, "efficiency_of_an_ideal_solar_cell_0.5_μm_thick_by_direct_absorption_percent": 0.0}, "structure": {"cell": {"a": 7.129, "b": 7.2, "c": 7.002}, "sites": [["Cd", "4k", 0, 0, 0.2358], ["Zn", "2b", 0.5, 0, 0], ["Sn", "2c", 0.5, 0, 0.5], ["F", "4i", 0, 0.2125, 0], ["F", "4j", 0, 0.1809, 0.5], ["F", "8o", 0.3107, 0, 0.2178]], "relaxed_in": "r²SCAN", "starting_structure": "a calculated one from the Alexandria database"}, "ground_state": {"method": "r²SCAN", "program": "dft", "energy_above_hull_meV_per_atom": 74, "magnetic_order": "none"}, "notes_on_the_results": {"notes": ["Every transition is moved up by 0.89 eV, which makes the least direct gap 4.07 eV, as in HSE06. The band gap in HSE06 is 3.85 eV, and without phonons nothing is absorbed between the two.", "The transition across r²SCAN's least direct gap, at the zone-boundary point k = (0.5, 0.5, 0), is allowed: its Kane energy 2|p|²/m is 1.84 eV, as a mean over polarisations (2.6 along a, 2.9 along b and 0.00 along c).", "Some polarisation reaches 1 per μm at 4.07 eV, and at 4.42 eV all of them do, a spread of 0.34 eV. By axis, it is first reached at 4.07 eV along a, 4.07 eV along b and 4.42 eV along c.", "Up to 11 eV, the mean ε₂, smoothed by 0.1 eV, has peaks of 3.3 at 4.6 eV, 1.3 at 6.4 eV and 1.7 at 8.0 eV.", "The remaining notes are on the crystal's structure and ground state.", "The crystal's relaxation began in space group P2/m with 12 atoms in the primitive cell, and ended within 0.03 Å of the higher symmetry of space group Cmmm."]}, "run_times": {"this_property": ["HSE06 single point with band energies (12 atoms, 60 k-points, bands at 8 k-points): 23 s on 16 vCPUs (Intel Xeon).", "r²SCAN single point with independent-particle optics (12 atoms, 96 k-points, 48-point k-mesh for the optics, 100 bands, k·p interpolation between the k-points): 80 s on 4 vCPUs (Intel Xeon).", "r²SCAN single point with independent-particle optics (12 atoms, 96 k-points, 1 k-point for the optics, 20 empty bands): 31 s on 4 vCPUs (Intel Xeon).", "Together these used 14 vCPU-minutes."]}}